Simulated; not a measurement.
{"material": "amorphous B₃₆N₂₇H₂₁Si₁₆ at 2.786 g/cm³", "family": "covalent amorphous films", "design": {"base": "B", "second": "N", "second_percent": 27, "third": "Si", "third_percent": 16, "fourth": "H", "fourth_percent": 21, "packing": 105}, "nominal_atomic_percent": {"B": 36.0, "H": 21.0, "N": 27.0, "Si": 16.0}, "method": "One cell of this glass, which learned potentials quenched from the melt and DFT then relaxed. One cell's values scatter about the glass's. Springs hindered gas molecules from forming while it was hot, and where there is Si they also hinder any O from bonding to C or H. The density is an input. So fast a quench leaves far more dangling bonds than a real film has, and the composition may really crystallise or unmix. VASP then calculated the cells in r²SCAN+rVV10 at one k-point, without spin. A cell counts as relaxed if no force is over 0.15 eV/Å. A learned potential proposes how the ions follow a strain or a field, and directions in which it slides are pinned. That can leave one cell's modulus a fifth too high. The moduli are Voigt's averages, an upper bound. Neighbours are counted within 0.4 Å of the sum of their covalent radii but not across four-membered rings, and their means are over the atoms other than hydrogen. The mean bond length averages each kind of bond's median, and leaves out bonds to hydrogen. The formation energy is from the elements' crystals and molecules, whose runs had their own cutoff and k-meshes, with no correction. The electrons' responses are plain r²SCAN's. The spectrum is of independent electrons on a finer mesh, with the empty bands raised by HSE06's shift. The index is at 633 nm, from ε∞ in a finite field, with that spectrum's dispersion. A defect's absorption can pull a cell's index below √ε∞.", "check_against_measurements": {"summary": "Against measurements on deposited films, at their measured densities, this method's mean error, and its root-mean-square error in a change, were: Young's modulus 15% high and 31% (9 cases, and 4 with no value); index 31% high and 76% (10 cases, and 7 with no value); dielectric constant κ 4% low and 23% (13 cases, and 1 with no value). Over amorphous materials of all sorts, they were 1% high and 2% for 50 bond lengths, and 1% high and 13% for 53 coordination numbers. The index did no better than predicting no change. No formation energy or thermal conductivity was compared.", "properties": {"Young's modulus": {"bar": "missed, with an error in a change of 31%, against a bar of 22% and 143% for predicting no change", "least_change_taken_as_resolved": "37%"}, "dielectric constant κ": {"bar": "missed, with an error in a change of 23%, against a bar of 15% and 40% for predicting no change", "least_change_taken_as_resolved": "27%"}, "mean bond length": {"bar": "missed, with an error in a change of 2.7% among films, against a bar of 2% and 22% for predicting no change", "least_change_taken_as_resolved": "4%"}, "mean coordination number": {"bar": "missed, with an error in a change of 13% (15% among films), against a bar of 10% and 69% for predicting no change", "least_change_taken_as_resolved": "17%"}}, "failed": {"refractive index": "an error in a change of 76%, against a bar of 3.5% and 18% for predicting no change"}}, "atoms_in_the_cell": {"B": 43, "H": 25, "N": 32, "Si": 19}, "density_g_per_cm3": 2.786, "youngs_modulus_gpa": 289.881, "mean_coordination": 4.085, "mean_bond_length_angstrom": 1.709, "formation_energy_ev_per_atom": -0.367, "pressure_gpa": 12.015, "static_dielectric_constant": 11.91, "refractive_index": 2.87, "bulk_modulus_gpa": 192.623, "shear_modulus_gpa": 116.029, "electronic_dielectric_constant": 7.079, "hse06_gap_between_levels_at_gamma_ev": 1.28, "failures": [], "structure_from_the_learned_potential": {"cubic_cell_side_angstrom": 9.573, "positions_angstrom": {"B": [[2.476, 7.485, 2.939], [3.747, 8.402, 8.186], [7.856, 3.478, 8.437], [6.135, 6.636, 8.653], [2.496, 0.816, 7.462], [4.875, 6.838, 3.576], [6.132, 3.625, 8.608], [0.449, 1.535, 0.52], [6.847, 5.04, 7.669], [6.387, 6.028, 5.287], [8.718, 8.843, 2.542], [6.273, 1.542, 3.799], [7.28, 8.198, 1.586], [8.653, 5.002, 8.092], [5.905, 5.97, 0.68], [8.05, 0.269, 1.28], [8.669, 4.23, 0.111], [2.587, 8.826, 5.143], [9.026, 2.397, 5.217], [7.221, 3.215, 0.463], [5.864, 4.262, 0.694], [8.693, 5.937, 9.57], [4.748, 3.503, 1.836], [4.947, 1.054, 8.522], [7.755, 6.48, 8.241], [7.523, 7.867, 6.575], [4.184, 4.015, 8.324], [1.919, 1.736, 5.232], [6.656, 8.419, 4.237], [5.026, 2.545, 7.826], [9.414, 4.922, 5.632], [7.156, 1.67, 1.288], [7.499, 5.104, 1.161], [3.599, 3.55, 5.898], [7.47, 0.661, 5.789], [0.277, 1.15, 7.134], [1.313, 8.166, 7.173], [1.856, 7.599, 0.8], [5.428, 8.098, 8.397], [8.324, 2.01, 7.568], [0.987, 6.833, 5.141], [7.338, 6.894, 0.398], [5.357, 5.13, 8.837]], "H": [[4.63, 6.508, 6.18], [8.676, 1.893, 4.205], [9.474, 8.166, 1.836], [4.777, 8.245, 7.308], [0.468, 8.851, 5.308], [9.018, 2.915, 7.985], [0.808, 2.126, 9.127], [3.492, 8.106, 5.436], [4.931, 1.607, 0.049], [2.469, 2.799, 5.836], [3.662, 5.955, 9.522], [4.379, 7.895, 9.203], [6.622, 1.48, 2.525], [0.465, 7.476, 7.649], [2.346, 1.998, 7.661], [0.138, 6.416, 0.295], [9.46, 2.133, 1.335], [2.916, 8.084, 1.057], [5.14, 6.48, 1.421], [8.493, 2.55, 2.594], [5.238, 2.419, 1.693], [9.096, 0.724, 3.974], [8.333, 7.153, 7.332], [0.135, 3.846, 0.5], [5.259, 0.004, 6.21]], "N": [[2.641, 8.907, 3.502], [9.229, 3.808, 4.806], [6.514, 2.993, 4.107], [2.119, 5.972, 5.292], [5.274, 8.195, 3.712], [7.641, 7.883, 3.099], [6.923, 0.362, 4.538], [4.838, 2.638, 6.261], [3.559, 6.544, 3.129], [3.287, 4.474, 7.084], [7.791, 4.969, 2.666], [6.806, 7.413, 5.487], [2.09, 1.937, 3.719], [0.169, 4.851, 7.073], [7.833, 9.226, 6.79], [8.913, 0.2, 0.05], [1.614, 0.676, 1.116], [3.705, 3.996, 4.523], [4.687, 1.303, 3.895], [0.031, 0.015, 3.454], [6.603, 4.909, 6.2], [2.824, 0.64, 5.875], [1.231, 8.235, 5.609], [7.722, 2.114, 6.178], [0.586, 1.638, 5.849], [3.529, 0.284, 8.442], [9.259, 6.24, 4.951], [2.709, 7.46, 7.622], [4.332, 0.109, 1.464], [1.186, 0.042, 7.773], [6.016, 9.446, 8.778], [5.755, 5.773, 4.017]], "Si": [[7.713, 0.42, 8.357], [6.442, 3.272, 5.752], [8.567, 6.437, 3.358], [4.277, 9.368, 3.098], [3.269, 1.112, 0.497], [1.497, 0.569, 2.891], [1.61, 4.347, 7.98], [1.534, 4.374, 2.055], [2.282, 6.264, 9.121], [3.633, 2.761, 3.333], [6.011, 0.046, 0.971], [6.069, 4.331, 3.136], [2.708, 5.209, 3.836], [0.892, 9.017, 9.515], [4.485, 1.058, 5.635], [0.897, 6.602, 2.175], [3.271, 6.157, 6.523], [9.119, 3.766, 3.076], [3.142, 3.443, 0.468]]}}, "structure_relaxed_by_dft": {"cubic_cell_side_angstrom": 9.573, "positions_angstrom": {"B": [[2.443, 7.476, 2.883], [3.712, 8.378, 8.163], [7.951, 3.449, 8.48], [6.109, 6.61, 8.669], [2.498, 0.812, 7.45], [4.851, 6.82, 3.546], [6.249, 3.555, 8.555], [0.948, 1.955, 0.793], [6.833, 5.048, 7.666], [6.362, 6.006, 5.275], [8.727, 8.828, 2.575], [6.267, 1.514, 3.803], [7.239, 8.165, 1.635], [8.645, 5.033, 8.081], [5.873, 5.91, 0.665], [8.152, 0.218, 1.214], [8.734, 4.267, 0.108], [2.553, 8.831, 5.141], [9.016, 2.421, 5.245], [7.284, 3.202, 0.451], [5.876, 4.192, 0.677], [8.683, 5.963, 0.038], [4.758, 3.435, 1.835], [4.953, 1.05, 8.489], [7.727, 6.478, 8.273], [7.511, 7.861, 6.541], [4.115, 4.034, 8.286], [1.909, 1.739, 5.233], [6.615, 8.403, 4.265], [5.05, 2.577, 7.814], [9.387, 4.984, 5.625], [7.31, 1.644, 1.234], [7.487, 5.079, 1.156], [3.583, 3.564, 5.893], [7.484, 0.66, 5.776], [0.289, 1.145, 7.136], [1.288, 8.17, 7.184], [1.851, 7.678, 0.778], [5.393, 8.075, 8.415], [8.37, 1.962, 7.609], [0.971, 6.867, 5.101], [7.3, 6.862, 0.455], [5.375, 5.044, 8.792]], "H": [[4.594, 6.535, 6.151], [8.616, 1.938, 4.243], [9.509, 8.176, 1.932], [4.778, 8.198, 7.305], [0.44, 8.88, 5.337], [9.107, 2.89, 7.997], [0.811, 2.148, 9.219], [3.451, 8.1, 5.418], [4.914, 1.642, 0.027], [2.449, 2.79, 5.849], [3.669, 6.049, 9.521], [4.358, 7.871, 9.198], [6.663, 1.429, 2.479], [0.417, 7.489, 7.64], [2.379, 1.989, 7.642], [0.114, 6.516, 0.251], [0.146, 2.234, 1.586], [2.966, 8.044, 1.033], [5.084, 6.411, 1.391], [8.505, 2.58, 2.569], [5.242, 2.351, 1.732], [9.059, 0.89, 3.873], [8.313, 7.155, 7.365], [0.211, 3.902, 0.473], [5.244, 9.552, 6.268]], "N": [[2.602, 8.895, 3.501], [9.236, 3.831, 4.831], [6.5, 2.957, 4.136], [2.086, 5.987, 5.251], [5.246, 8.178, 3.729], [7.611, 7.891, 3.12], [6.89, 0.354, 4.554], [4.811, 2.638, 6.245], [3.544, 6.533, 3.064], [3.23, 4.493, 7.064], [7.746, 4.956, 2.675], [6.75, 7.393, 5.505], [2.1, 1.946, 3.713], [0.13, 4.968, 7.053], [7.852, 9.203, 6.741], [8.762, 9.344, 9.508], [1.697, 0.717, 1.139], [3.687, 4.002, 4.524], [4.675, 1.28, 3.904], [9.551, 0.117, 3.42], [6.6, 4.904, 6.191], [2.818, 0.635, 5.865], [1.207, 8.258, 5.617], [7.741, 2.101, 6.217], [0.576, 1.633, 5.84], [3.538, 0.266, 8.41], [9.234, 6.283, 4.894], [2.678, 7.46, 7.611], [4.376, 0.083, 1.473], [1.185, 0.061, 7.783], [6.002, 9.44, 8.757], [5.719, 5.757, 4.007]], "Si": [[7.714, 0.353, 8.318], [6.43, 3.242, 5.812], [8.544, 6.439, 3.308], [4.252, 9.341, 3.109], [3.368, 1.092, 0.468], [1.495, 0.577, 2.904], [1.539, 4.331, 7.981], [1.49, 4.373, 2.055], [2.27, 6.254, 9.165], [3.645, 2.761, 3.336], [6.036, 0.066, 0.973], [6.047, 4.29, 3.164], [2.69, 5.218, 3.81], [0.859, 9.109, 9.527], [4.489, 1.047, 5.659], [0.866, 6.594, 2.084], [3.233, 6.166, 6.498], [9.092, 3.792, 3.113], [3.129, 3.444, 0.414]]}}, "run_times": ["melt and quenches on learned NEPs in LAMMPS, and an anneal on PET-MAD-S 1.6, 6 runs (114 to 119 atoms): 7,794 to 8,301 s each on 4 vCPUs (AMD EPYC).", "r²SCAN+rVV10 relaxation in VASP, 6 runs (114 to 119 atoms): 388 to 730 s each on 16 vCPUs (AMD EPYC).", "r²SCAN response to a field in VASP, 4 runs (117 to 119 atoms): 384 to 1,003 s each on 16 vCPUs (AMD EPYC, Intel Xeon).", "r²SCAN+rVV10 force constants in VASP, 4 runs (117 to 119 atoms): 453 to 868 s each on 16 vCPUs (AMD EPYC, Intel Xeon).", "r²SCAN+rVV10 elastic constants in VASP, 6 runs (114 to 119 atoms): 597 to 1,125 s each on 16 vCPUs (AMD EPYC, Intel Xeon).", "HSE06 levels in VASP, 4 runs (117 to 119 atoms): 66 to 120 s each on 16 vCPUs (AMD EPYC, Intel Xeon).", "r²SCAN optical spectrum in VASP, 4 runs (117 to 119 atoms): 186 to 305 s each on 16 vCPUs (AMD EPYC, Intel Xeon)."]}